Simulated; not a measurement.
{"formula": "Na4ZnPd3O8", "space_group": "C2/m", "property": "spin–orbit splittings at the band edges", "method": {"name": "r²SCAN with spin–orbit coupling", "program": "dft", "known_error": "In our tests on 11 semiconductors with no atom heavier than tellurium, r²SCAN's split-off energies were typically 5% under the measured ones (in Carrier and Wei, arXiv:cond-mat/0403409), while its gaps are usually too narrow, and its spin splittings have had only one test against measurement (Sakano et al., arXiv:1205.3005)."}, "notes": ["The bands, and so the gap, were made self-consistent with spin–orbit coupling, with no atom moved.", "The crystal has an inversion, which with time reversal keeps every level twofold, so no band's spins are split.", "Coordinates of k are in the reciprocal axes of the conventional cell.", "The remaining notes are on the crystal's structure and ground state.", "The gap of an oxide of Zn, Cd, In or tetravalent Sn in r²SCAN is often half the real one."], "values": {"r²SCAN_gap_without_the_coupling_eV": 0.52, "r²SCAN_gap_with_the_coupling_eV": 0.52, "valence_top_at": "zone-boundary point k = (1, 0, −0.5)", "conduction_bottom_at": "zone-boundary point k = (1, 0, 0)", "valence_spin_splitting_meV": 0, "valence_spin_splitting_coefficient_α_eV_Å": 0, "conduction_spin_splitting_meV": 0, "conduction_spin_splitting_coefficient_α_eV_Å": 0}, "structure": {"cell": {"a": 11.499, "b": 6.04, "c": 6.139, "beta": 121.18}, "sites": [["Na", "2a", 0, 0, 0], ["Na", "2b", 0, 0.5, 0], ["Na", "4f", 0.25, 0.25, 0.5], ["Zn", "2c", 0, 0, 0.5], ["Pd", "2d", 0, 0.5, 0.5], ["Pd", "4e", 0.25, 0.25, 0], ["O", "4i", 0.2224, 0, 0.1871], ["O", "4i", 0.2535, 0, 0.7826], ["O", "8j", 0.0433, 0.2546, 0.7537]], "relaxed_in": "r²SCAN", "starting_structure": "a calculated one from the Alexandria database"}, "ground_state": {"method": "r²SCAN", "program": "dft", "energy_above_hull_meV_per_atom": 46, "magnetic_order": "none"}, "notes_on_the_results": {"notes": ["Without the coupling, neither edge is a threefold level that lies clear of the other bands, so no split-off energy is given."]}, "run_times": {"this_property": ["r²SCAN+SOC single point with band energies (16 atoms, 96 k-points, with a search for the band edges over many further k-points): 40 s on 16 vCPUs (Intel Xeon)."]}}